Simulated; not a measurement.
{"subject": "A step of wet etching: the Si–Si bond of Si(OH)₃–SiH₃, attacked in water by H₂O₂ with F⁻, as an oxidant, with 3 further water molecules", "context": "The cluster is a free molecule that stands for one site of silicon, with no lattice to hold it. The etchant is met in buffered HF with H₂O₂. Clusters and etchants are crossed systematically, so this needn't be a workable etch, and one step's rate isn't a film's etch rate.", "cluster_smiles": "O[Si:1](O)(O)[SiH3:2]", "etchant_smiles": "[OH:3][OH:4].[F-]", "numbered_atoms": "1 is the centre, 2 leaves it, and 3 or an atom like it attacks, and parts from 4. Protons on N, O, S and halogens are free to move, so the names are of the starting forms.", "total_charge": -1, "method": {"search": "A learned potential (OrbMol-v2), with a correction for the solvent that we fitted to DFT, searched at random for the complexes, intermediates and saddles, with protons passing directly or by way of the other molecules. It kept only paths on which the named etchant breaks the named bond, though a water may bind the centre too, and which leave the cluster's other bonds whole. So an attack by another of the molecules, on another bond or on a capping group may be faster. Most of that search ran on a quicker network that we taught to copy the potential, which then refined the lowest. All structures are closed shells, so no path by way of radicals, or of the solid's own electrons and holes, was searched.", "structures_and_vibrations": "B3LYP-D4 in PySCF, in a C-PCM continuum of water with SMD's radii (but at least 2 Å for metals), then converged the lowest candidates, followed each saddle downhill to both its ends by relaxations in short steps, and gave the vibrations, by differences of its forces. Its basis is def2-SVP on H to F, and def2-TZVP on heavier atoms without the main groups' f functions, with diffuse functions on N, chalcogens and halogens. Every structure, vibration and energy here is from DFT or beyond. ", "energies": "Final energies are single points by PySCF, in the def2-TZVPD basis with density fitting, in SMD's continuum of water at 25 °C, with SMD18's radii for Br and I and at least 2 Å for each metal. Elements past Kr have def2's scalar-relativistic core potentials, and there is no other relativity, no spin–orbit coupling and no counterpoise correction. The second continuum is C-PCM, with 1.2 times the van der Waals radii (1.32 Å for H, and at least 2.4 Å for metals) and no surface tensions. The values in a vacuum are on the same structures. There most ions with two or more negative charges don't bind their last electrons, which only the basis holds in. CCSD(T) is a composite estimate of its basis limit in a vacuum, with ωB97M-V's solvation energy added: Hartree–Fock in quadruple zeta, MP2's correlation extrapolated from triple and quadruple zeta (both by PySCF), and Psi4's DLPNO-CCSD(T) less its local MP2 in triple zeta, with its normal cut-offs, but for a tight one on pairs and looser ones on triples. The bases are jun-cc-pV(n+d)Z for H, B to F and Al to Cl, cc-pwCVnZ for the d block, and aug-cc-pwCVnZ less its highest diffuse shell for the heavier p block, with core potentials from Cu on. The d block's outer cores and the heavier p block's d shells are correlated, and other cores are frozen. On 14 small reactions of ours, the local approximation was 0.014 eV (0.6% of their mean size) from canonical CCSD(T) on average, and at most 0.04 eV (3%), and bound every complex a little too weakly.", "charges_and_bond_orders": "Charges, Wiberg's bond orders (both in intrinsic atomic orbitals) and frontier levels are ωB97M-V's in SMD. Atoms are numbered by their lines in that point's own structure, and angles are in degrees.", "free_energies": "A free energy adds to each method's energy the zero-point and thermal terms of a rigid rotor and harmonic oscillator, with Grimme's free-rotor entropy for soft modes, at 1 mol/L. Each state is the lowest arrangement that was found for it, with no symmetry number or entropy of conformers, so values are for one bond. Changes of conformer and of hydrogen bonds, the moves of protons away from an intermediate's centre or within the reactants' and products' complexes, and a metal's uptake of water are all taken to be fast.", "barriers_and_rates": "The barrier is the largest rise in free energy along the path, from the separate reactants, their complex, or any intermediate that is reached before that rise's top. B3LYP-D4, with estimated thermal terms, judges which minima off the path are so reached. But where such a minimum seemed deep enough to raise the barrier, and its way in lay within about 30 kJ/mol of that top, ωB97M-V at 25 °C settles it for all methods. Every method's barrier is along the path that is lowest by ωB97M-V, which needn't be its own lowest. Rates are Eyring's, with no tunnelling or recrossing. The continuum is that of pure water at 25 °C at every temperature, which is a rough stand-in for a hot or concentrated bath, and its own entropy is counted in the energy. Bringing molecules together costs a gas's entropy here, so a barrier from the separate reactants probably grows too fast with temperature, by roughly 15 kJ/mol in 100 K, and these rates give no reliable activation energy."}, "known_errors": "These calculations missed their check against measurements, in every method. On 31 measured rates of molecules in water, ωB97M-V's barriers are 13 kJ/mol (17%) off on average, which is over a hundredfold in rate. It orders 49 of 53 clearly different pairs of molecules' rates rightly, but its differences are about as far off as the measured ones are large. Against 19 etch rates of Si, Ge and their compounds, each taken as one site's barrier, it's 27 kJ/mol (30%) off, and orders only 16 of 21 clear pairs rightly, so it doesn't predict selectivities. Its 22 activation energies are 30 kJ/mol (51%) too low on average. No molecule tested an oxidation, fluoride's attack on Si, or any bond of Si or Ge but Si–O, and nothing tested HfO₂, ZrO₂, a low-k film or any III–V compound but AlN. For Si–Si and Si–H bonds, ωB97M-V's barriers are 4 kJ/mol (5%) off on average against five etch rates of silicon, in baths with no oxidant. In our oxidations by peroxides, ωB97M-V is on average 14 kJ/mol (about 12% of the barrier) above CCSD(T) at 100 highest saddles whose O–O is over 1.7 Å, by up to 49, but on average level with it at 292 shorter ones. So a barrier with a long O–O is probably too high, and its choice between two mechanisms with unlike O–O lengths is unreliable. The products' complex is the lowest oxidised form that was found, which may lie further steps beyond the last saddle. In our own tests, three new searches in place of the one, with an earlier and less thorough way of following them up, moved 102 barriers by 4 kJ/mol (6%) on average, 13 of them by over 10, and by at most 26. Converging and vibrating the structures again in a triple-zeta basis on every atom moved 21 smaller cases' barriers by 1.2 kJ/mol (1.4%) on average, and by at most 4. The forces leave out the grid's response. Adding it, on a finer grid, moved 34 structures' free energies by 0.3 kJ/mol on average (0.4% of a typical barrier), and by at most 3.", "separate_reactants": {"about": "The zero of every level is the cluster alone at 1 mol/L, and the etchant together with its waters at 1 mol/L, each in the continuum. That leaves out the coming together of F⁻ and H₂O₂ from a dilute bath, whose free energy is −6 kJ/mol by ωB97M-V at 1 mol/L, from three waters round each. The etchant's waters are arranged as in a further search, for forms with fewer hydrogen bonds, whose softer vibrations lower the free energy. ", "cluster": {"centre": "Si2", "centre's_charge": 1.56, "centre's_neighbours": [{"atoms": "Si2–Si5", "group": "SiH₃, which leaves", "length_ang": 2.341, "bond_order": 0.9, "charge": 0.3}, {"atoms": "Si2–O1", "group": "OH", "length_ang": 1.649, "bond_order": 0.74, "charge": -0.91, "hydrogen_bonds_accepted": 0, "angle_from_the_leaving_atom": 114}, {"atoms": "Si2–O3", "group": "OH", "length_ang": 1.648, "bond_order": 0.76, "charge": -0.91, "hydrogen_bonds_accepted": 0, "angle_from_the_leaving_atom": 105}, {"atoms": "Si2–O4", "group": "OH", "length_ang": 1.649, "bond_order": 0.74, "charge": -0.91, "hydrogen_bonds_accepted": 0, "angle_from_the_leaving_atom": 114}], "highest_filled_eV": -10.131, "lowest_empty_eV": 0.69}, "etchant_with_its_waters": {"molecules": "H₂O₂ + F⁻ + 3 H₂O", "highest_filled_eV": -10.671, "imaginary_modes_counted_as_real_per_cm": ["10i"]}}, "mechanism": "oxidation in several steps", "lowest_path_found": [{"point": "the reactants' complex", "molecules": "Si₂H₆O₃ + H₂O₂ + F⁻ + 3 H₂O", "free_energy_at_25_C_kJ_per_mol": {"ωB97M-V": 22.4, "PBE0-D3(BJ)": 13.0, "r²SCAN-D4": 8.7, "LC-ωPBE-D3(BJ)": 26.1, "CCSD(T)": 25.8, "ωB97M-V in C-PCM": 9.9}, "energy_without_thermal_terms_by_ωB97M-V_kJ_per_mol": -62.2, "centre": "Si2", "centre's_charge": 1.55, "centre's_neighbours": [{"atoms": "Si2–Si5", "group": "SiH₃, which leaves", "length_ang": 2.343, "bond_order": 0.89, "charge": 0.28}, {"atoms": "Si2–O1", "group": "OH", "length_ang": 1.637, "bond_order": 0.79, "charge": -0.94, "hydrogen_bonds_accepted": 0, "angle_from_the_leaving_atom": 107}, {"atoms": "Si2–O3", "group": "OH", "length_ang": 1.651, "bond_order": 0.72, "charge": -0.92, "hydrogen_bonds_accepted": 1, "angle_from_the_leaving_atom": 110}, {"atoms": "Si2–O4", "group": "OH", "length_ang": 1.645, "bond_order": 0.75, "charge": -0.95, "hydrogen_bonds_accepted": 0, "angle_from_the_leaving_atom": 112}]}, {"point": "saddle 1", "what": "Between the two ends of its descents, Si2–O7 forms, H19 moves from O7 to O11 and H25 moves from O11 to F8.", "unstable_mode_per_cm": "525i", "that_mode_mostly_changes": ["O7–H19", "O11–H19"], "free_energy_at_25_C_kJ_per_mol": {"ωB97M-V": 76.6, "PBE0-D3(BJ)": 71.9, "r²SCAN-D4": 56.9, "LC-ωPBE-D3(BJ)": 82.9, "CCSD(T)": 87.1, "ωB97M-V in C-PCM": 72.6}, "energy_without_thermal_terms_by_ωB97M-V_kJ_per_mol": -10.1, "centre": "Si2", "centre's_charge": 1.51, "centre's_neighbours": [{"atoms": "Si2–Si5", "group": "SiH₃, which leaves", "length_ang": 2.356, "bond_order": 0.86, "charge": 0.29}, {"atoms": "Si2–O1", "group": "OH", "length_ang": 1.72, "bond_order": 0.63, "charge": -0.95, "hydrogen_bonds_accepted": 0, "angle_from_the_leaving_atom": 92}, {"atoms": "Si2–O3", "group": "OH", "length_ang": 1.673, "bond_order": 0.72, "charge": -0.92, "hydrogen_bonds_accepted": 0, "angle_from_the_leaving_atom": 126}, {"atoms": "Si2–O4", "group": "OH", "length_ang": 1.699, "bond_order": 0.65, "charge": -0.86, "hydrogen_bonds_accepted": 2, "angle_from_the_leaving_atom": 119}, {"atoms": "Si2–O7", "group": "O(O)", "length_ang": 2.007, "bond_order": 0.35, "charge": -0.47, "hydrogen_bonds_accepted": 1, "angle_from_the_leaving_atom": 82}], "other_changing_bonds": [{"atoms": "O7–H19", "length_ang": 1.254, "bond_order": 0.38}, {"atoms": "F8–H25", "length_ang": 1.357, "bond_order": 0.24}, {"atoms": "O11–H19", "length_ang": 1.167, "bond_order": 0.46}, {"atoms": "O11–H25", "length_ang": 1.061, "bond_order": 0.59}]}, {"point": "intermediate 1", "what": "an adduct", "molecules": "Si₂H₇O₅⁻ + HF + 3 H₂O", "free_energy_at_25_C_kJ_per_mol": {"ωB97M-V": 67.5, "PBE0-D3(BJ)": 64.4, "r²SCAN-D4": 51.8, "LC-ωPBE-D3(BJ)": 77.8, "CCSD(T)": 74.0, "ωB97M-V in C-PCM": 58.0}, "energy_without_thermal_terms_by_ωB97M-V_kJ_per_mol": -22.8, "centre": "Si2", "centre's_charge": 1.52, "centre's_neighbours": [{"atoms": "Si2–Si5", "group": "SiH₃, which leaves", "length_ang": 2.371, "bond_order": 0.83, "charge": 0.26}, {"atoms": "Si2–O1", "group": "OH", "length_ang": 1.743, "bond_order": 0.6, "charge": -0.96, "hydrogen_bonds_accepted": 0, "angle_from_the_leaving_atom": 88}, {"atoms": "Si2–O3", "group": "OH", "length_ang": 1.686, "bond_order": 0.71, "charge": -0.93, "hydrogen_bonds_accepted": 0, "angle_from_the_leaving_atom": 129}, {"atoms": "Si2–O4", "group": "OH", "length_ang": 1.719, "bond_order": 0.61, "charge": -0.86, "hydrogen_bonds_accepted": 2, "angle_from_the_leaving_atom": 117}, {"atoms": "Si2–O7", "group": "O(O)", "length_ang": 1.856, "bond_order": 0.48, "charge": -0.55, "hydrogen_bonds_accepted": 1, "angle_from_the_leaving_atom": 83}]}, {"point": "saddle 2", "what": "Between the two ends of its descents, Si5–O7 forms, Si2–Si5 breaks, O6–O7 breaks and H12 moves from O1 to O6.", "unstable_mode_per_cm": "443i", "that_mode_mostly_changes": ["O6–O7", "Si5–O7"], "free_energy_at_25_C_kJ_per_mol": {"ωB97M-V": 95.0, "PBE0-D3(BJ)": 82.9, "r²SCAN-D4": 50.3, "LC-ωPBE-D3(BJ)": 123.6, "CCSD(T)": 87.5, "ωB97M-V in C-PCM": 80.8}, "energy_without_thermal_terms_by_ωB97M-V_kJ_per_mol": 16.7, "centre": "Si2", "centre's_charge": 1.62, "centre's_neighbours": [{"atoms": "Si2–Si5", "group": "SiH₃(O), which leaves", "length_ang": 2.472, "bond_order": 0.64, "charge": 0.29}, {"atoms": "Si2–O1", "group": "OH", "length_ang": 1.71, "bond_order": 0.64, "charge": -0.89, "hydrogen_bonds_accepted": 1, "angle_from_the_leaving_atom": 145}, {"atoms": "Si2–O3", "group": "OH", "length_ang": 1.684, "bond_order": 0.68, "charge": -0.95, "hydrogen_bonds_accepted": 0, "angle_from_the_leaving_atom": 89}, {"atoms": "Si2–O4", "group": "OH", "length_ang": 1.706, "bond_order": 0.6, "charge": -0.85, "hydrogen_bonds_accepted": 1, "angle_from_the_leaving_atom": 107}, {"atoms": "Si2–O7", "group": "O(O)(Si)", "length_ang": 1.728, "bond_order": 0.63, "charge": -0.6, "hydrogen_bonds_accepted": 0, "angle_from_the_leaving_atom": 69}], "other_changing_bonds": [{"atoms": "Si5–O7", "length_ang": 2.446, "bond_order": 0.2}, {"atoms": "O6–O7", "length_ang": 1.644, "bond_order": 0.77}]}, {"point": "the products' complex", "molecules": "Si₂H₆O₄ + F⁻ + 4 H₂O", "free_energy_at_25_C_kJ_per_mol": {"ωB97M-V": -528.2, "PBE0-D3(BJ)": -509.2, "r²SCAN-D4": -529.5, "LC-ωPBE-D3(BJ)": -510.5, "CCSD(T)": -532.6, "ωB97M-V in C-PCM": -542.0}, "energy_without_thermal_terms_by_ωB97M-V_kJ_per_mol": -620.7, "centre": "Si2", "centre's_charge": 1.93, "centre's_neighbours": [{"atoms": "Si2–Si5", "group": "SiH₃(O), which leaves", "length_ang": 3.136, "bond_order": 0, "charge": 1.05}, {"atoms": "Si2–O1", "group": "OH", "length_ang": 1.629, "bond_order": 0.78, "charge": -0.96, "hydrogen_bonds_accepted": 0}, {"atoms": "Si2–O3", "group": "OH", "length_ang": 1.635, "bond_order": 0.76, "charge": -0.95, "hydrogen_bonds_accepted": 0}, {"atoms": "Si2–O4", "group": "OH", "length_ang": 1.641, "bond_order": 0.74, "charge": -0.92, "hydrogen_bonds_accepted": 1}, {"atoms": "Si2–O7", "group": "O(Si)", "length_ang": 1.628, "bond_order": 0.71, "charge": -1.02, "hydrogen_bonds_accepted": 0}]}], "barrier": {"at_25_C_kJ_per_mol": {"ωB97M-V": 95.0, "PBE0-D3(BJ)": 82.9, "r²SCAN-D4": 56.9, "LC-ωPBE-D3(BJ)": 123.6, "CCSD(T)": 87.5, "ωB97M-V in C-PCM": 80.8}, "range_over_the_methods_kJ_per_mol": 66.7, "that_range_as_percent_of_ωB97M-V's_barrier": 70, "by_ωB97M-V_it_runs": "from the separate reactants to saddle 2", "its_parts_by_ωB97M-V_kJ_per_mol": {"energy_in_a_vacuum": -33.5, "the_continuum": 50.1, "zero_point_energy": 10.1, "thermal_enthalpy": -8.5, "minus_T_times_entropy": 76.8}, "the_same_rise_by_the_structures'_B3LYP-D4_kJ_per_mol": 80.6}, "rates": [{"celsius": 25, "barrier_by_ωB97M-V_kJ_per_mol": 95.0, "log10_of_the_rate_per_second_with_1_mol_per_L_of_etchant_with_its_parts_together": {"ωB97M-V": -3.9, "PBE0-D3(BJ)": -1.7, "r²SCAN-D4": 2.8, "LC-ωPBE-D3(BJ)": -8.9, "CCSD(T)": -2.5, "ωB97M-V in C-PCM": -1.4}}, {"celsius": 80, "barrier_by_ωB97M-V_kJ_per_mol": 108.6, "log10_of_the_rate_per_second_with_1_mol_per_L_of_etchant_with_its_parts_together": {"ωB97M-V": -3.2, "PBE0-D3(BJ)": -1.4, "r²SCAN-D4": 2.2, "LC-ωPBE-D3(BJ)": -7.4, "CCSD(T)": -2.2, "ωB97M-V in C-PCM": -1.1}}], "another_path": {"mechanism": "oxidation in several steps", "points": ["the reactants' complex", "saddle 1", "intermediate 1", {"point": "saddle 3", "what": "Between the two ends of its descents, H14 moves from O11 to O4.", "unstable_mode_per_cm": "595i", "that_mode_mostly_changes": ["O4–H14", "O11–H14"], "free_energy_at_25_C_kJ_per_mol": {"ωB97M-V": 82.4, "PBE0-D3(BJ)": 73.9, "r²SCAN-D4": 56.5, "LC-ωPBE-D3(BJ)": 89.5, "CCSD(T)": 92.0, "ωB97M-V in C-PCM": 75.1}, "energy_without_thermal_terms_by_ωB97M-V_kJ_per_mol": -3.9, "centre": "Si2", "centre's_charge": 1.52, "centre's_neighbours": [{"atoms": "Si2–Si5", "group": "SiH₃, which leaves", "length_ang": 2.377, "bond_order": 0.83, "charge": 0.26}, {"atoms": "Si2–O1", "group": "OH", "length_ang": 1.683, "bond_order": 0.7, "charge": -0.93, "hydrogen_bonds_accepted": 0, "angle_from_the_leaving_atom": 128}, {"atoms": "Si2–O3", "group": "OH", "length_ang": 1.76, "bond_order": 0.55, "charge": -0.9, "hydrogen_bonds_accepted": 1, "angle_from_the_leaving_atom": 93}, {"atoms": "Si2–O4", "group": "OH", "length_ang": 1.73, "bond_order": 0.59, "charge": -0.81, "hydrogen_bonds_accepted": 1, "angle_from_the_leaving_atom": 119}, {"atoms": "Si2–O7", "group": "O(O)", "length_ang": 1.808, "bond_order": 0.54, "charge": -0.59, "hydrogen_bonds_accepted": 0, "angle_from_the_leaving_atom": 82}], "other_changing_bonds": [{"atoms": "O4–H14", "length_ang": 1.233, "bond_order": 0.39}, {"atoms": "O11–H14", "length_ang": 1.187, "bond_order": 0.44}]}, {"point": "intermediate 2", "what": "an adduct", "molecules": "Si₂H₈O₅ + F⁻ + 3 H₂O", "free_energy_at_25_C_kJ_per_mol": {"ωB97M-V": 72.0, "PBE0-D3(BJ)": 70.3, "r²SCAN-D4": 55.7, "LC-ωPBE-D3(BJ)": 82.7, "CCSD(T)": 78.5, "ωB97M-V in C-PCM": 65.4}, "energy_without_thermal_terms_by_ωB97M-V_kJ_per_mol": -16.1, "centre": "Si2", "centre's_charge": 1.51, "centre's_neighbours": [{"atoms": "Si2–Si5", "group": "SiH₃, which leaves", "length_ang": 2.371, "bond_order": 0.84, "charge": 0.3}, {"atoms": "Si2–O1", "group": "OH", "length_ang": 1.699, "bond_order": 0.68, "charge": -0.89, "hydrogen_bonds_accepted": 1, "angle_from_the_leaving_atom": 133}, {"atoms": "Si2–O3", "group": "OH", "length_ang": 1.723, "bond_order": 0.62, "charge": -0.95, "hydrogen_bonds_accepted": 0, "angle_from_the_leaving_atom": 89}, {"atoms": "Si2–O4", "group": "OH₂", "length_ang": 1.768, "bond_order": 0.53, "charge": -0.74, "hydrogen_bonds_accepted": 0, "angle_from_the_leaving_atom": 119}, {"atoms": "Si2–O7", "group": "O(O)", "length_ang": 1.794, "bond_order": 0.55, "charge": -0.59, "hydrogen_bonds_accepted": 0, "angle_from_the_leaving_atom": 83}]}, {"point": "saddle 4", "what": "Between the two ends of its descents, Si5–O7 forms, Si2–Si5 breaks, O6–O7 breaks and H14 moves from O4 to O6.", "unstable_mode_per_cm": "460i", "that_mode_mostly_changes": ["O6–O7", "Si5–O7"], "free_energy_at_25_C_kJ_per_mol": {"ωB97M-V": 98.8, "PBE0-D3(BJ)": 81.8, "r²SCAN-D4": 45.2, "LC-ωPBE-D3(BJ)": 124.5, "CCSD(T)": 91.9, "ωB97M-V in C-PCM": 85.5}, "energy_without_thermal_terms_by_ωB97M-V_kJ_per_mol": 14.4, "centre": "Si2", "centre's_charge": 1.62, "centre's_neighbours": [{"atoms": "Si2–Si5", "group": "SiH₃, which leaves", "length_ang": 2.459, "bond_order": 0.63, "charge": 0.3}, {"atoms": "Si2–O1", "group": "OH", "length_ang": 1.672, "bond_order": 0.71, "charge": -0.91, "hydrogen_bonds_accepted": 0, "angle_from_the_leaving_atom": 92}, {"atoms": "Si2–O3", "group": "OH", "length_ang": 1.659, "bond_order": 0.7, "charge": -0.92, "hydrogen_bonds_accepted": 1, "angle_from_the_leaving_atom": 100}, {"atoms": "Si2–O4", "group": "OH₂", "length_ang": 1.827, "bond_order": 0.47, "charge": -0.74, "hydrogen_bonds_accepted": 0, "angle_from_the_leaving_atom": 157}, {"atoms": "Si2–O7", "group": "O(O)", "length_ang": 1.695, "bond_order": 0.69, "charge": -0.59, "hydrogen_bonds_accepted": 0, "angle_from_the_leaving_atom": 71}], "other_changing_bonds": [{"atoms": "Si5–O7", "length_ang": 2.504, "bond_order": 0.18}, {"atoms": "O6–O7", "length_ang": 1.657, "bond_order": 0.77}]}, "the products' complex"], "barrier_at_25_C_kJ_per_mol": {"ωB97M-V": 98.8, "PBE0-D3(BJ)": 81.8, "r²SCAN-D4": 56.9, "LC-ωPBE-D3(BJ)": 124.5, "CCSD(T)": 92.0, "ωB97M-V in C-PCM": 85.5}}, "net_reaction": {"about": "That bond's reaction with the neutral reagent, between separate molecules in the continuum with no explicit water, each at 1 mol/L but for water, which is pure. The path's own products may differ from these, as by taking up water. Against eight measured equilibria, ωB97M-V's net reactions are 28 kJ/mol (109%) too favourable for the four in which HF replaces a borate's OH, and 6 (47%) off on average for the rest.", "smiles": "OO + O[Si](O)(O)[SiH3] >> O + O[Si](O)(O)O[SiH3]", "free_energy_at_25_C_kJ_per_mol": {"ωB97M-V": -546.9, "PBE0-D3(BJ)": -521.1, "r²SCAN-D4": -536.5, "LC-ωPBE-D3(BJ)": -535.5, "CCSD(T)": -557.8, "ωB97M-V in C-PCM": -549.1}, "energy_without_thermal_terms_by_ωB97M-V_kJ_per_mol": -563.2}, "starts_in_the_search": 7915, "series": ["Si–SiH₃, with OH or SiH₃ on the centre, in which what changes is the number of SiH₃ groups on the centre", "Si–SiH₃, with H or OH on the centre, in which what changes is the number of OH groups on the centre", "Si–SiH₃, with OH or F on the centre, in which what changes is the number of F groups on the centre", "M(OH)₃–M′H₃, in which what changes is the elements M and M′", "Si(OH)₃ bound to a larger piece of Si or SiGe, in which what changes is the group that leaves", "Si(OH)₃ bound to a substituted Si, in which what changes is the group that leaves", "Si(OH)₃ bound to a dopant, in which what changes is the group that leaves", "Si(OH)₃–SiH₃ with each etchant"], "structures_ang": {"the separate cluster": ["O -1.732 -1.015 0.006", "Si -0.203 -0.495 -0.323", "O 0.936 -1.598 0.124", "O -0.298 -0.325 -1.960", "Si 0.374 1.481 0.791", "H -1.951 -1.254 0.920", "H 0.886 -2.505 -0.220", "H 0.492 -0.037 -2.441", "H 0.319 1.281 2.263", "H -0.574 2.564 0.421", "H 1.750 1.904 0.418"], "the reactants' complex": ["O -0.248 -2.525 -0.060", "Si 0.247 -1.210 -0.900", "O 1.014 -0.174 0.131", "O -1.072 -0.478 -1.557", "Si 1.732 -1.955 -2.551", "O 0.853 -0.163 2.808", "O -0.533 0.183 3.002", "F 0.848 2.319 -0.173", "O -0.816 2.140 -2.139", "O -1.930 -1.917 1.944", "O -0.645 2.592 1.915", "H -0.895 -2.360 0.682", "H 0.979 0.830 -0.025", "H -1.002 0.475 -1.839", "H 2.208 -0.801 -3.364", "H 2.926 -2.614 -1.955", "H 1.085 -2.926 -3.475", "H 0.924 -0.256 1.816", "H -0.595 1.117 2.627", "H -0.350 2.307 -2.972", "H -0.145 2.311 -1.418", "H -2.777 -1.607 1.589", "H -1.499 -1.111 2.323", "H -0.259 3.278 2.481", "H -0.052 2.544 1.110"], "saddle 1": ["O -0.377 2.842 1.541", "Si -0.145 1.163 1.245", "O 0.685 0.876 2.669", "O 0.865 1.290 -0.115", "Si -2.452 0.821 0.910", "O 1.072 -1.533 1.442", "O -0.106 -0.824 0.970", "F 0.949 -1.965 -2.538", "O 2.526 -0.858 -0.702", "O -0.028 0.557 -2.733", "O -0.766 -2.257 -0.861", "H 0.356 3.290 1.990", "H 1.066 -0.020 2.707", "H 1.138 2.203 -0.292", "H -2.793 -0.318 0.014", "H -3.108 2.032 0.342", "H -3.108 0.548 2.222", "H 1.720 -1.386 0.690", "H -0.486 -1.523 0.001", "H 2.073 0.009 -0.607", "H 2.028 -1.305 -1.431", "H 0.329 -0.359 -2.777", "H 0.213 0.844 -1.829", "H -1.614 -1.967 -1.234", "H -0.035 -2.160 -1.624"], "intermediate 1": ["O -0.723 2.720 1.287", "Si -0.344 1.022 1.176", "O 0.363 1.004 2.706", "O 0.806 1.179 -0.093", "Si -2.600 0.627 0.563", "O 0.929 -1.453 1.729", "O -0.226 -0.827 1.072", "F 1.829 -2.800 -1.810", "O 2.762 -0.763 -0.165", "O -0.219 0.412 -2.560", "O -0.355 -1.992 -1.326", "H -0.107 3.237 1.828", "H 0.765 0.137 2.894", "H 1.059 2.103 -0.245", "H -3.461 0.702 1.783", "H -2.912 -0.681 -0.079", "H -3.112 1.679 -0.364", "H 1.669 -1.291 1.083", "H -0.334 -1.610 -0.399", "H 2.141 -0.013 -0.314", "H 2.547 -1.424 -0.853", "H -1.038 0.909 -2.708", "H 0.149 0.768 -1.717", "H -0.434 -1.182 -1.895", "H 0.846 -2.465 -1.594"], "saddle 2": ["O 0.993 -0.023 -1.119", "Si 0.814 0.075 0.579", "O 0.294 -1.515 0.769", "O -0.592 1.007 0.835", "Si 1.986 -0.091 2.749", "O 2.171 2.378 -0.496", "O 2.002 1.319 0.751", "F -0.380 3.375 0.458", "O -0.836 -3.028 -1.318", "O -1.245 -0.582 -2.495", "O -2.828 0.076 -0.353", "H 1.427 0.793 -1.434", "H -0.081 -1.997 -0.004", "H -1.443 0.637 0.472", "H 1.218 -1.025 3.635", "H 2.178 1.139 3.571", "H 3.336 -0.714 2.609", "H 1.430 2.974 -0.271", "H -1.668 -3.404 -0.993", "H -1.102 -2.268 -1.883", "H -0.507 2.372 0.628", "H -0.378 -0.299 -2.093", "H -1.248 -0.268 -3.411", "H -3.147 -0.760 0.018", "H -2.391 -0.172 -1.203"], "the products' complex": ["O -0.541 0.449 -1.404", "Si -0.877 0.989 0.096", "O -2.125 0.199 0.798", "O 0.428 0.857 1.081", "Si -2.106 3.699 -0.895", "O 2.097 -2.132 -0.387", "O -1.311 2.554 -0.023", "F -0.189 -2.061 -1.547", "O -1.467 -2.435 0.735", "O 0.907 -1.769 2.132", "O 2.786 0.497 -0.139", "H -0.391 -0.544 -1.511", "H -2.006 -0.788 0.843", "H 1.326 0.828 0.648", "H -1.994 4.984 -0.168", "H -1.496 3.831 -2.240", "H -3.536 3.331 -1.040", "H 1.232 -2.159 -0.899", "H 2.656 -0.477 -0.269", "H 2.660 -2.826 -0.758", "H 0.701 -0.827 1.956", "H 1.440 -2.022 1.346", "H -0.704 -2.359 1.350", "H 3.548 0.576 0.454", "H -1.037 -2.395 -0.160"], "saddle 3": ["O 1.691 -0.191 -0.810", "Si 0.987 -0.034 0.711", "O 0.740 -1.776 0.724", "O -0.711 0.290 0.633", "Si 2.049 -0.063 2.836", "O 1.248 2.499 -0.428", "O 1.401 1.723 0.820", "F -1.331 2.555 -0.302", "O -0.491 -2.866 -1.401", "O -2.494 1.229 -2.222", "O -2.217 -0.966 -0.775", "H 1.875 0.684 -1.190", "H 0.361 -2.130 1.541", "H -1.473 -0.414 -0.033", "H 1.535 -1.175 3.692", "H 1.951 1.176 3.659", "H 3.508 -0.332 2.658", "H 0.258 2.644 -0.455", "H 0.054 -2.523 -0.638", "H 0.047 -2.709 -2.192", "H -0.975 1.234 0.378", "H -2.038 1.802 -1.540", "H -1.945 1.290 -3.019", "H -1.662 -1.696 -1.182", "H -2.367 -0.251 -1.466"], "intermediate 2": ["O 1.355 0.016 -1.006", "Si 1.126 -0.147 0.670", "O 1.072 -1.866 0.582", "O -0.604 0.002 1.003", "Si 2.620 -0.333 2.502", "O 0.883 2.525 -0.102", "O 1.369 1.609 0.947", "F -1.620 2.117 0.551", "O -0.831 -0.919 -2.369", "O -2.442 1.413 -1.949", "O -2.109 -1.812 -0.131", "H 1.350 0.956 -1.262", "H 0.672 -2.242 -0.218", "H -1.206 -0.734 0.653", "H 2.282 -1.492 3.377", "H 2.734 0.854 3.393", "H 3.995 -0.596 1.980", "H -0.092 2.554 0.091", "H 0.037 -0.639 -1.984", "H -0.629 -1.376 -3.199", "H -1.096 0.952 0.845", "H -2.165 1.685 -1.046", "H -1.902 0.621 -2.146", "H -3.038 -1.534 -0.146", "H -1.762 -1.616 -1.036"], "saddle 4": ["O 1.829 -1.832 0.715", "Si 1.119 -0.320 0.675", "O -0.457 -0.311 1.191", "O 0.843 -0.424 -1.129", "Si 2.239 0.367 2.753", "O 1.313 2.065 -0.919", "O 1.699 1.261 0.477", "F -1.123 -1.349 -2.153", "O -1.349 2.135 -0.045", "O -2.470 0.932 -2.289", "O -2.170 -2.113 0.123", "H 1.759 -2.372 -0.089", "H -1.083 -1.006 0.852", "H 0.950 0.509 -1.468", "H 2.086 -0.748 3.743", "H 1.665 1.572 3.415", "H 3.708 0.593 2.629", "H 0.393 2.320 -0.658", "H -1.175 1.345 0.509", "H -1.777 1.762 -0.852", "H -0.027 -0.859 -1.578", "H -1.985 0.068 -2.301", "H -2.216 1.374 -3.114", "H -1.846 -1.938 -0.799", "H -1.925 -3.032 0.311"]}, "run_times": ["search by a learned potential (OrbMol-v2) plus a model of solvation (25 atoms): 717 s on 32 vCPUs (AMD EPYC).", "convergence of saddles, with the descents to their ends, by B3LYP-D4 in C-PCM water, in PySCF, 4 runs (25 atoms): 576 to 971 s each on 8 vCPUs (AMD EPYC, Intel Xeon).", "relaxation of the lowest candidates by B3LYP-D4 in C-PCM water, in PySCF, 4 runs (25 atoms): 380 to 490 s each on 8 vCPUs (AMD EPYC, Intel Xeon).", "vibrations by B3LYP-D4 in C-PCM water, in PySCF, 8 runs (25 atoms): 582 to 855 s each on 16 vCPUs (AMD EPYC, Intel Xeon).", "search by a learned potential (OrbMol-v2) plus a model of solvation, 3 runs (11 to 14 atoms): 36 to 355 s each on 16 vCPUs (AMD EPYC).", "relaxation of the lowest candidates by B3LYP-D4 in C-PCM water, in PySCF, 5 runs (3 to 14 atoms): 17 to 195 s each on 4 vCPUs (AMD EPYC).", "vibrations by B3LYP-D4 in C-PCM water, in PySCF, 5 runs (3 to 14 atoms): 7 to 247 s each on 4 vCPUs (AMD EPYC).", "search by a learned potential (OrbMol-v2) plus a model of solvation, 2 runs (3 to 4 atoms): 10 to 60 s each on 4 vCPUs (AMD EPYC).", "def2-TZVPD single points in PySCF, in four functionals in SMD water, and in ωB97M-V also in C-PCM and a vacuum, 13 runs (3 to 25 atoms): 18 to 1,008 s each on 4 vCPUs (AMD EPYC, Intel Xeon)."]}